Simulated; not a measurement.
{"formula": "MnAg3Au6", "space_group": "P-1", "property": "orbital make-up of the electronic states", "method": {"name": "r²SCAN, with Löwdin's projections of the states", "program": "our DFT code", "known_error": "In our tests on 61 crystals, our DFT code and VASP agreed within 0.05 eV on a centre and 1 point on a share nine times in ten, but another choice of orbitals often changes a share by 10 to 60% of itself, and typically moves a centre by 0.1 eV, or by 0.3 for an early metal's d and 0.7 for a metal's p."}, "notes": ["Our DFT code projects the states on free atoms' orbitals, made orthogonal by Löwdin's method, and our own script averages over energy, so counts and shares are approximate.", "A shell's centre is the mean energy of the middle 80% of its filled states, over all its element's atoms, and its marks are the means around their 10% and 90% points. Its count includes its share of the bonds, so a formally empty shell has one too.", "Energies are from the Fermi level, and states are counted down to −12 eV. A shell may have gaps between its marks, so its centre is a mean and needn't be a level. Weight in a distant band can pull a mark far out, and the centre too.", "Densities of states are of both spins, and are converged to about 5%, except beside narrow peaks and in dips. Those at the Fermi level are averaged over about 0.1 eV, so beside a steep edge they take in its tail.", "These states are calculated without spin–orbit coupling, which would split Au 5d.", "The remaining notes are on the crystal's structure and ground state.", "r²SCAN can give a metal moments that are too large, or that the real one lacks, and can choose the wrong order."], "caution": "Some of these results are doubtful; see the notes after them.", "structure": {"cell": {"a": 7.641, "b": 7.662, "c": 7.711, "alpha": 106.8, "beta": 107.11, "gamma": 114.64}, "sites": [["Mn", "2i", 0.1852, 0.2305, 0.154], ["Ag", "2i", 0.028, 0.1787, 0.4585], ["Ag", "2i", 0.2248, 0.579, 0.0499], ["Ag", "2i", 0.4231, 0.9742, 0.6474], ["Au", "2i", 0.0788, 0.5203, 0.3463], ["Au", "2i", 0.1199, 0.8807, 0.2407], ["Au", "2i", 0.261, 0.9257, 0.9453], ["Au", "2i", 0.3245, 0.2756, 0.853], ["Au", "2i", 0.3773, 0.6319, 0.7536], ["Au", "2i", 0.4749, 0.3269, 0.5511]], "relaxed_in": "r²SCAN", "starting_structure": "a calculated one from the Alexandria database"}, "values": {"filled_shells": {"Mn 3d": {"electrons_per_atom": 5.4, "centre_eV": -3.61, "lower_mark_eV": -5.6, "upper_mark_eV": -2.1}, "Ag 4d": {"electrons_per_atom": 9.9, "centre_eV": -4.64, "lower_mark_eV": -6.3, "upper_mark_eV": -3.0}, "Au 5d": {"electrons_per_atom": 9.8, "centre_eV": -4.45, "lower_mark_eV": -6.3, "upper_mark_eV": -2.6}}, "states_at_the_fermi_level_per_eV_per_atom": 0.28, "mean_states_per_eV_per_atom_in_ranges_from_the_fermi_level": {"−1.5 to 0 eV": 0.28, "−0.3 to 0 eV": 0.3, "0 to 0.3 eV": 0.27, "0 to 1.5 eV": 0.32}, "shares_at_the_fermi_level_percent": {"Au 5d": 15, "Mn 3d": 12, "Ag 4d": 5, "the rest": 68}, "states_at_the_fermi_level_per_eV_per_atom_of_its_element": {"Mn 3d": 0.33, "Ag 4d": 0.046, "Au 5d": 0.069}}, "ground_state": {"method": "r²SCAN", "program": "our DFT code", "energy_above_hull_meV_per_atom": 23, "magnetic_order": "antiferromagnetic"}, "notes_on_the_results": {"notes": ["Within 1.5 eV of the Fermi level the density of states, per eV and atom and averaged over about 0.1 eV, is highest (0.42) at the upper end of that range. Within 1.5 eV of the Fermi level it is lowest (0.25) at −1.30 eV.", "The rest of the states lies in shells that aren't named, such as most elements' outer s, or in no orbital, as between the atoms. At the Fermi level it is so large that the named shells are a poor description. Most metals' empty p shells aren't projected on, so their neighbours' counts and shares take in part of that weight."]}, "run_times": {"this_property": ["Our DFT code, r²SCAN single point with density of states (40 atoms, 75 k-points, 500-point k-mesh for the density of states, spin-polarised): 24 min on 16 vCPUs (Intel Xeon)."]}}